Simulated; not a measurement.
{"property": "core-level binding energies and their shifts (XPS)", "surface": "amorphous HfO₂ with 6.7 OH per nm²", "species": "SiMe3(NMe2) ((dimethylamino)trimethylsilane), adsorbed whole. Its N is bonded to 1 Hf of the surface.", "structure_from": "r²SCAN+rVV10 in our DFT code relaxed it, after a search with a learned potential. It's the lowest structure found in which the adsorbate stays whole, and its reactions, which may lead lower, weren't searched for. In that functional it lies at -1.18 eV from the clean slab and the free adsorbate.", "series": ["Core levels after adsorption of trimethylsilyl compounds, Me3SiX, on amorphous HfO₂ with 6.7 OH per nm², changing the group X", "Core levels after adsorption of SiMe3(NMe2) on hydroxylated amorphous oxides, changing the oxide", "Core levels after adsorption of SiMe3(NMe2) on hydroxylated HfO₂, changing its form and face", "Core levels after adsorption of SiMe3(NMe2) on amorphous HfO₂, changing how the surface is ended"], "slab": "The slab was cut from a glass that the learned potential PET-MAD-S 1.6 quenched from the melt, and that r²SCAN+rVV10 relaxed to zero stress. Its lower part is held, and carries three split water molecules. That potential placed the water, and annealed the slab, and r²SCAN+rVV10 then chose among several forms. Here its cell has 63 O, 28 Hf, 29 H, Si, 5 C and N in all, on 1.19 nm², which makes 0.84 of the added species per nm². This is one patch of 1.2 nm² of one glass, whose sites differ from each other and from other patches'.", "definition": "A binding energy is the energy that takes one electron out of that atom's core shell, with the other electrons relaxed and the nuclei held, as in the main line of an X-ray photoelectron spectrum (XPS). It counts from the clean face's vacuum level, with the substrate's own lines held where they are on the clean face, as spectra are aligned in practice. A measured spectrum counts from the sample's Fermi level, and so lies several eV lower, so it's the distances between the lines here, the substrate's included, that compare with one. A shift is this line less the other, so that a positive one is a higher binding energy. Its initial-state part is the change in the depth of the shell's Kohn–Sham level without a hole, and its final-state part is the rest, which is negative where the hole is better screened. Satellites, multiplets and vibrations are left out.", "method": "Plane-wave PAW DFT in VASP 6.6.1, in r²SCAN, HSE06 and PBEsol, all on that one structure, with a cutoff of 450 eV, real-space projectors, Gaussian smearing of 0.05 eV, the Γ point, and the Coulomb kernel cut off across the vacuum. The PAW files are O, Hf_sv_GW, H, Si_GW, C and N_GW. Each energy is the difference of two self-consistent total energies, with and without the hole (ΔSCF). The hole is spherical and has no spin, and the rest of the core is frozen. The runs have no spin. The electron leaves the slab. Our own classical correction turns the thin slab, with a hole in every cell, into a thick solid with one hole. It treats the hole as a charge in a layered dielectric (after Komsa and Pasquarello, Phys. Rev. Lett. 110, 095505, 2013), whose permittivity is the slab's own answer to a field in r²SCAN. With a hole the bands' fillings are held, with few or no empty bands, so VASP's warnings of too few bands and of their order are expected. The energy is minimised until a step gains under 3 meV, or for at most 16 steps (twice, if those still gain over 30), in PBEsol from the ground state's orbitals, and then in each other functional from the last one's. That aims at the state which grows out of the ground state, though where the hole pulls an empty level down, electrons can drift into it. Charges are Bader's, from critic2, and count the hole's own. They're only a rough guide to a shift, since a hole makes its atom's basin swell, and the border between two atoms of one element moves easily. So a species' gain of Bader electrons overstates what the hole draws from the slab, most of all where its atom is bonded to the surface. A bond here is a distance within about 0.4 Å of the sum of two covalent radii.", "scale": "The calculation gives only differences, so each functional is made to match one measured line of each element, which no shift depends on: Si 2p3/2 at 107.1 eV in SiH4 gas (our estimate from the 107.3 eV that Ozaki et al., 2016 give for Si 2p, which we take for the doublet's centre); N 1s at 405.52 eV in NH3 gas (as given by Jana and Herbert, 2023); C 1s at 290.84 eV in CH4 gas (as given by Wang and Chong, 2025); Hf 4f7/2 at 14.2 eV from the Fermi level in hafnium (as given by the X-Ray Data Booklet), with HSE06 made to match r²SCAN on HfCl4 gas instead; O 1s at 539.9 eV in H2O gas (as given by Ozaki et al., 2016). ", "known_errors": "Our lab check was on OH, water and small molecules on oxides, half of them on TiO₂. r²SCAN missed 14 measured shifts between two lines of one element in one sample by 0.30 eV on average, or 11% of their mean size (HSE06 by 0.31 eV and PBEsol by 0.29 eV), and by 1.1 at most, and had the right sign in 14 of the 14 of 0.2 eV or more. It missed 4 distances between lines of unlike elements by 0.34 eV on average, or 0.16% (HSE06 by 0.26 eV and PBEsol by 0.53 eV), and by 0.5 at most. That met our own marks. It had no case like this one, with such a species on this sort of substrate, so these values' errors may be larger. A transition metal's own line in a compound is less sure: r²SCAN missed 6 measured shifts of Ti, Cr, Fe and Co between gases by 0.45 eV on average, or 18% (HSE06 by 0.30 eV). The scale of Hf is set in a metallic crystal, and carries over to other materials less well. On such scales r²SCAN's binding energies of gases were off from measurements by -0.1 to +0.1 eV for Sn, -1.2 to -0.3 eV for Ti, -1.1 to -0.3 eV for Cr, +0.3 to +0.4 eV for Fe and +0.2 to +0.9 eV for Co (at most 0.3%), and no other element was tested. A distance between such a line and another element's has that error too, and shifts between like compounds should be surer. On the molecules by which we chose the PAW files, r²SCAN's shifts differed on average from those of all-electron PySCF, whose whole core relaxes, by 0.18 eV for Si (7%; 6 molecules; 0.11 eV in the final-state part alone), 0.04 eV for N (1%; 8 molecules; 0.02 eV in the final-state part alone), 0.05 eV for C (1%; 10 molecules; 0.03 eV in the final-state part alone), 0.04 eV for Hf (2%; 3 molecules; 0.25 eV in the final-state part alone) and 0.03 eV for O (2%; 8 molecules; 0.05 eV in the final-state part alone). In tests on a few insulators and semiconductors, a line moved by 0.03 eV on average and 0.16 at most with the holes twice as far apart, at the same coverage (21 holes, in PBEsol); by 0.03 eV on average and 0.10 at most with a thicker slab (9 holes, in PBEsol); by 0.01 eV on average and 0.08 at most with a finer k-mesh (15 holes, in PBEsol); by 0.03 eV on average and 0.13 at most with a cutoff of 600 eV and exact projectors (9 holes, in r²SCAN). Between our thin slabs of one compound, the distance of the substrate's own lines from each other varies by up to about 0.4 eV (0.7 in SrTiO₃). No shift of a surface species from a free molecule was checked against measurements, and such a one also has the error of the face's vacuum level. The lines are for this coverage, and include the field of the species in the other cells. In three PBEsol tests outside metals, a quarter of the coverage moved a line by 0.14 to 0.37 eV, or 14 to 27% of the species' change to the vacuum level. A line also depends on its structure: bonds 0.02 Å shorter moved one molecule's Hf 4f by 0.22 eV.", "substrate": {"about": "Its own lines are of a hole on one atom near the clean slab's middle, which is only 6 Å under its outermost atoms, moved by their initial-state shifts to the mean of that element's atoms there.", "binding_energy_eV": {"Hf 4f7/2": {"r²SCAN": 20.53, "HSE06": 20.5, "PBEsol": 20.19}, "O 1s": {"r²SCAN": 534.35, "HSE06": 534.35, "PBEsol": 534.51}}, "standard_deviation_of_those_atoms'_levels_in_r²SCAN_eV": {"Hf": 0.2, "O": 0.3}, "electronic_permittivity_in_the_slab's_middle_in_r²SCAN": 4.4, "change_of_the_vacuum_level_from_the_clean_face's_in_r²SCAN_eV": -0.32}, "lines": [{"line": "Si 2p3/2", "atom": "Si1", "which_is": "Si in SiMe3(NMe2), bonded to N and 3 C", "atoms_like_it_with_itself": 1, "bond_lengths_ang": {"N": [1.81], "C": [1.86, 1.87, 1.88]}, "height_over_the_clean_face's_outermost_heavy_atom_ang": 0.4, "binding_energy_eV": {"r²SCAN": 105.38, "HSE06": 105.42, "PBEsol": 105.31}, "shifts": [{"from": "free SiMe3(NMe2)'s Si bonded to N and 3 C", "eV": {"r²SCAN": -0.47, "HSE06": -0.46, "PBEsol": -0.55}, "initial-state_part_in_r²SCAN_eV": 0.55, "final-state_part_in_r²SCAN_eV": -1.02}], "in_r²SCAN": {"bader_charge_without_and_with_the_hole_e": [2.84, 2.07], "species'_gain_of_bader_electrons_with_the_hole": 0.09, "correction_for_the_hole's_images_already_included_eV": 2.98}}, {"line": "N 1s", "atom": "N2", "which_is": "N in SiMe3(NMe2), bonded to 2 C and Si, and to Hf of the surface", "atoms_like_it_with_itself": 1, "bond_lengths_ang": {"C": [1.48, 1.48], "Si": [1.81], "surface Hf": [2.67]}, "height_over_the_clean_face's_outermost_heavy_atom_ang": -1.0, "binding_energy_eV": {"r²SCAN": 403.47, "HSE06": 403.53, "PBEsol": 403.54}, "shifts": [{"from": "free SiMe3(NMe2)'s N bonded to 2 C and Si", "eV": {"r²SCAN": -0.27, "HSE06": -0.23, "PBEsol": -0.35}, "initial-state_part_in_r²SCAN_eV": 1.13, "final-state_part_in_r²SCAN_eV": -1.4}], "in_r²SCAN": {"bader_charge_without_and_with_the_hole_e": [-1.48, -1.31], "species'_gain_of_bader_electrons_with_the_hole": 0.13, "correction_for_the_hole's_images_already_included_eV": 2.8}}, {"line": "C 1s", "atom": "C3", "which_is": "C in SiMe3(NMe2), bonded to 3 H and N", "atoms_like_it_with_itself": 2, "bond_lengths_ang": {"H": [1.08, 1.09, 1.1], "N": [1.48]}, "height_over_the_clean_face's_outermost_heavy_atom_ang": -0.6, "binding_energy_eV": {"r²SCAN": 290.06, "HSE06": 290.1, "PBEsol": 289.96}, "shifts": [{"from": "free SiMe3(NMe2)'s C bonded to 3 H and N", "eV": {"r²SCAN": -1.1, "HSE06": -1.07, "PBEsol": -1.19}, "initial-state_part_in_r²SCAN_eV": 0.19, "final-state_part_in_r²SCAN_eV": -1.29}], "in_r²SCAN": {"bader_charge_without_and_with_the_hole_e": [0.32, -0.79], "species'_gain_of_bader_electrons_with_the_hole": 0.11, "range_of_the_like_atoms'_initial-state_shifts_from_this_one_eV": [0.0, 0.13], "correction_for_the_hole's_images_already_included_eV": 2.8}}, {"line": "C 1s", "atom": "C4", "which_is": "C in SiMe3(NMe2), bonded to 3 H and Si", "atoms_like_it_with_itself": 3, "bond_lengths_ang": {"H": [1.09, 1.09, 1.09], "Si": [1.87]}, "height_over_the_clean_face's_outermost_heavy_atom_ang": 1.2, "binding_energy_eV": {"r²SCAN": 289.06, "HSE06": 289.1, "PBEsol": 289.05}, "shifts": [{"from": "free SiMe3(NMe2)'s C bonded to 3 H and Si", "eV": {"r²SCAN": -0.61, "HSE06": -0.59, "PBEsol": -0.69}, "initial-state_part_in_r²SCAN_eV": 0.32, "final-state_part_in_r²SCAN_eV": -0.93}], "in_r²SCAN": {"bader_charge_without_and_with_the_hole_e": [-0.68, -1.38], "species'_gain_of_bader_electrons_with_the_hole": 0.08, "range_of_the_like_atoms'_initial-state_shifts_from_this_one_eV": [-0.21, 0.1], "correction_for_the_hole's_images_already_included_eV": 3.08}}, {"line": "Hf 4f7/2", "atom": "Hf5", "which_is": "surface Hf bonded to 6 O, and to N of the species", "atoms_like_it_with_itself": 1, "bond_lengths_ang": {"O": [2.02, 2.06, 2.07, 2.11, 2.23, 2.29], "species N": [2.67]}, "height_over_the_clean_face's_outermost_heavy_atom_ang": -3.2, "binding_energy_eV": {"r²SCAN": 20.8, "HSE06": 20.8, "PBEsol": 20.43}, "shifts": [{"from": "the substrate's own line", "eV": {"r²SCAN": 0.28, "HSE06": 0.3, "PBEsol": 0.24}, "initial-state_part_in_r²SCAN_eV": 0.26, "final-state_part_in_r²SCAN_eV": 0.02}], "in_r²SCAN": {"bader_charge_without_and_with_the_hole_e": [2.62, 2.75], "correction_for_the_hole's_images_already_included_eV": 2.5}}], "agreement_of_the_functionals": {"shifts_whose_sign_they_agree_on": 5, "shifts_whose_sign_they_disagree_on": 0, "their_mean_span": "0.10 eV, or 17% of the shifts' mean size"}, "clean_face's_top_atoms'_binding_energies_in_r²SCAN_eV": ["Hf bonded to 6 O, 3.3 Å deep: 20.79", "Hf bonded to 7 O, 3.3 Å deep: 20.74"], "structure": {"about": "In Å, with z along the outward normal. The atoms with lines are numbered, and the rest of the species and the slab's nearest atoms follow.", "cell_ang": [[11.045, 0.0, 0.0], [-0.301, 10.819, 0.0], [0.0, 0.0, 26.0]], "atoms": ["Si1 0.00 0.00 0.00", "N2 -0.10 1.19 -1.36", "C3 -0.96 2.33 -1.00", "C4 -1.66 -0.18 0.84", "Hf5 -1.01 0.08 -3.61", "H -2.45 -0.46 0.14", "H -1.58 -0.96 1.59", "H -1.95 0.74 1.35", "C 0.62 -1.63 -0.63", "H 0.78 -2.30 0.22", "H 1.58 -1.54 -1.16", "H -0.11 -2.12 -1.28", "C 1.20 0.66 1.28", "H 2.24 0.66 0.93", "H 1.16 0.01 2.16", "H 0.96 1.67 1.61", "C 1.25 1.73 -1.62", "H -1.97 2.00 -0.78", "H -1.01 3.03 -1.84", "H -0.56 2.87 -0.13", "H 1.97 0.93 -1.80", "H 1.60 2.35 -0.79", "H 1.20 2.37 -2.51", "O -1.96 -0.43 -5.32", "O -0.10 1.64 -4.61", "O 1.00 -0.41 -3.55", "O -2.58 -0.30 -2.27", "O -2.39 1.82 -3.74", "O -4.10 2.66 -1.24", "O -0.71 -2.16 -4.01", "H -2.73 -1.25 -2.08", "O -2.08 -3.29 -1.95", "O 2.02 3.07 -4.71", "H -4.48 2.55 -0.37", "O 3.65 1.14 -3.83", "O 3.37 -2.29 -3.02", "O -0.37 -6.23 -4.07", "H 3.73 4.08 -1.35", "Hf 1.82 0.97 -4.93", "O 0.80 -4.09 -3.27", "Hf -4.06 1.25 -2.85", "H -2.64 -3.81 -1.35", "Hf 1.49 -2.33 -4.15", "O 2.83 4.94 -3.08", "Hf 3.95 3.22 -3.77", "H -6.18 -0.21 -1.45", "O -2.75 -5.67 -3.01"]}, "run_times": ["the ground state of a slab in VASP, in PBEsol and then r²SCAN and then HSE06, with its answer to a field (127 atoms): 2,645 s on 16 vCPUs (AMD EPYC).", "a core hole of a slab in VASP, in PBEsol and then r²SCAN and then HSE06, 5 runs (127 atoms): 1,006 to 1,936 s each on 16 vCPUs (AMD EPYC, Intel Xeon)."]}